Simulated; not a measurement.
{"material": "amorphous C₇₅Si₂₅ at 2.468 g/cm³", "family": "covalent amorphous films", "design": {"base": "C", "second": "Si", "second_percent": 25, "third": null, "third_percent": 0, "fourth": null, "fourth_percent": 0, "packing": 86}, "nominal_atomic_percent": {"C": 75.0, "Si": 25.0}, "method": "Learned potentials (NEPs) cooled 6 melts of about 100 atoms (starting temperature 4100 to 4400 K) at 36 to 160 K/ps, at the design's density. Of several coolings of each, the amorphous one of lowest energy was annealed by the learned potential PET-MAD. The amorphous ones were 5 from NEP89. r²SCAN+rVV10 then relaxed each glass's atoms at 0 K. Springs hindered gas molecules from forming while it was hot, and where there is Si they also hinder any O from bonding to C or H. The density is an input. So fast a quench leaves far more dangling bonds than a real film has, and the composition may really crystallise or unmix. VASP then calculated the cells in r²SCAN+rVV10 at one k-point, without spin. A cell counts as relaxed if no force is over 0.15 eV/Å. A learned potential proposes how the ions follow a strain or a field, and directions in which it slides are pinned. That can leave one cell's modulus a fifth too high. The moduli are Voigt's averages, an upper bound. Neighbours are counted within 0.4 Å of the sum of their covalent radii but not across four-membered rings, and their means are over the atoms other than hydrogen. The mean bond length averages each kind of bond's median, and leaves out bonds to hydrogen. The formation energy is from the elements' crystals and molecules, whose runs had their own cutoff and k-meshes, with no correction. The electrons' responses are plain r²SCAN's. The spectrum is of independent electrons on a finer mesh, with the empty bands raised by HSE06's shift. The index is at 633 nm, from ε∞ in a finite field, with that spectrum's dispersion. A defect's absorption can pull a cell's index below √ε∞.", "check_against_measurements": {"summary": "Against measurements on deposited films, at their measured densities, this method's mean error, and its root-mean-square error in a change, were: Young's modulus 15% high and 31% (9 cases, and 4 with no value); index 31% high and 76% (10 cases, and 7 with no value); dielectric constant κ 4% low and 23% (13 cases, and 1 with no value). Over amorphous materials of all sorts, they were 1% high and 2% for 50 bond lengths, and 1% high and 13% for 53 coordination numbers. The index did no better than predicting no change. No formation energy or thermal conductivity was compared.", "properties": {"Young's modulus": {"bar": "missed, with an error in a change of 31%, against a bar of 22% and 143% for predicting no change", "least_change_taken_as_resolved": "37%"}, "dielectric constant κ": {"bar": "missed, with an error in a change of 23%, against a bar of 15% and 40% for predicting no change", "least_change_taken_as_resolved": "27%"}, "mean bond length": {"bar": "missed, with an error in a change of 2.7% among films, against a bar of 2% and 22% for predicting no change", "least_change_taken_as_resolved": "4%"}, "mean coordination number": {"bar": "missed, with an error in a change of 13% (15% among films), against a bar of 10% and 69% for predicting no change", "least_change_taken_as_resolved": "17%"}}, "failed": {"refractive index": "an error in a change of 76%, against a bar of 3.5% and 18% for predicting no change"}}, "caution": "Some of these results are doubtful; see the notes after them.", "density_g_per_cm3": {"mean": 2.468, "standard_error": 0.0, "cells": 5}, "youngs_modulus_gpa": {"mean": 213.377, "standard_error": 5.272, "cells": 5}, "mean_coordination": {"mean": 3.388, "standard_error": 0.027, "cells": 5}, "mean_bond_length_angstrom": {"mean": 1.703, "standard_error": 0.004, "cells": 5}, "formation_energy_ev_per_atom": {"mean": 0.54, "standard_error": 0.013, "cells": 5}, "pressure_gpa": {"mean": -0.424, "standard_error": 0.924, "cells": 5}, "reuss_lower_bound_on_youngs_modulus_gpa": 183.856, "neighbours": {"C": {"C": {"number": 2.304, "median_distance_angstrom": 1.441}, "Si": {"number": 0.915, "median_distance_angstrom": 1.898}}, "Si": {"C": {"number": 2.744, "median_distance_angstrom": 1.898}, "Si": {"number": 1.152, "median_distance_angstrom": 2.349}}}, "notes_on_the_results": {"remarks": ["1 of the 6 melts ended with crystallites or stacked layers, and is left out.", "Cell 1 gave no response to a field. Its ε∞ was very uneven or far too large, as a level in the gap can make it, and is left out.", "Cell 3 gave no response to a field. Its gap in r²SCAN is under 0.25 eV, which is too narrow for a finite field.", "Cell 4 gave no response to a field. Its gap in r²SCAN is under 0.25 eV, which is too narrow for a finite field.", "HSE06's highest filled and lowest empty levels at Γ, which may be a defect's, lie 0.34, 0.51, 0.53 eV apart in the cells. It puts the six levels on each side of the gap 0.44 eV further apart, on average, than r²SCAN does."]}, "run_times": ["melt and quenches on learned NEPs in LAMMPS, and an anneal on PET-MAD-S 1.6, 6 runs (100 atoms): 3,554 to 4,284 s each on 4 vCPUs (AMD EPYC, Intel Xeon).", "r²SCAN+rVV10 relaxation in VASP, 5 runs (100 atoms): 269 to 1,449 s each on 16 vCPUs (AMD EPYC).", "r²SCAN response to a field in VASP (100 atoms): 2,216 s on 16 vCPUs (AMD EPYC).", "a step, with no result: 4,236 s on 16 vCPUs (Intel Xeon).", "r²SCAN+rVV10 force constants in VASP (100 atoms): 1,086 s on 16 vCPUs (AMD EPYC).", "r²SCAN+rVV10 elastic constants in VASP, 5 runs (100 atoms): 556 to 1,138 s each on 16 vCPUs (AMD EPYC).", "HSE06 levels in VASP, 3 runs (100 atoms): 68 to 104 s each on 16 vCPUs (AMD EPYC, Intel Xeon).", "r²SCAN optical spectrum in VASP, 3 runs (100 atoms): 311 to 555 s each on 16 vCPUs (AMD EPYC).", "r²SCAN response to a field in VASP, with no result, 2 runs: 37 to 64 s each on 16 vCPUs (AMD EPYC, Intel Xeon)."]}